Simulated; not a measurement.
{"formula": "Hf3Fe8In", "space_group": "R3m", "property": "magnetocrystalline anisotropy and orbital moments", "method": {"name": "r²SCAN with spin–orbit coupling, in the projected form, by second variation, summed by tetrahedra, without the spins' canting", "program": "dft", "known_error": "On 20 ferromagnetic metals in our tests, given their measured structures and orders, it had the measured easy direction for 16 and the anisotropy constant within a factor of two for 10, but another order can reverse its sign. r²SCAN has no unique form for spins that can tilt. On 60 random magnets with small cells, in the DFT code but with smearing, older PAW data and coarser k-meshes, the spin–orbit part in its multicollinear form, which we trust less, differed from the projected form's by a median of 21%, and had the other sign for 6."}, "notes": ["With so heavy an element, second variation can be a third off a self-consistent result.", "The anisotropy is for 0 K, and includes the dipolar energy. We haven't tested the orbital moments against measurements.", "An element's sites are numbered as they come in the structure.", "The remaining notes are on the crystal's structure and ground state.", "r²SCAN puts the magnetic metals Cr, Fe and Co too low in energy beside many of their compounds, so one that has been made can seem unstable, most of all where that element is among its competing phases.", "r²SCAN can give a metal moments that are too large, or that the real one lacks, and can choose the wrong order."], "structure": {"cell": {"a": 4.965, "c": 24.339}, "sites": [["Hf", "3a", 0, 0, 0], ["Hf", "3a", 0, 0, 0.1259], ["Hf", "3a", 0, 0, 0.5025], ["Fe", "3a", 0, 0, 0.3136], ["Fe", "3a", 0, 0, 0.8132], ["Fe", "9b", 0.1656, 0.8344, 0.3975], ["Fe", "9b", 0.1676, 0.8324, 0.8959], ["In", "3a", 0, 0, 0.627]], "relaxed_in": "r²SCAN", "starting_structure": "a guess, made by putting other elements into a known structure and scaling its cell"}, "values": {"anisotropy_constant_MJ_per_m3": -0.58, "anisotropy_energy_meV_per_magnetic_atom": -0.079, "easy_plane_at_right_angles_to": "c", "direction_is_clear_of_the_k_point_error": true, "field_that_turns_it_out_of_the_plane_T": 1.4, "spin_magnetisation_T": 1.06, "orbital_moments_μB": {"spins along c": {"Hf1": -0.049, "Hf2": -0.036, "Hf3": -0.049, "Fe1": 0.069, "Fe2": 0.061, "Fe3": 0.05, "Fe4": 0.05, "In": 0.0}, "spins along a": {"Hf1": -0.058, "Hf2": -0.043, "Hf3": -0.041, "Fe1": 0.054, "Fe2": 0.042, "Fe3": 0.053, "Fe4": 0.056, "In": 0.003}}}, "ground_state": {"method": "r²SCAN", "program": "dft", "energy_above_hull_meV_per_atom": 12, "magnetic_order": "ferrimagnetic"}, "notes_on_the_results": {"notes": ["Spin–orbit coupling is added to the collinear state by second variation. In r²SCAN the spin moments within atomic spheres are Hf1 −0.62, Hf2 −0.57, Hf3 −0.55, Fe1 2.47, Fe2 2.47, Fe3 2.46, Fe4 2.49, In −0.09 μB. The magnetic atoms are taken to be those of Fe1, Fe2, Fe3 and Fe4.", "The spins lie in the plane at right angles to c. Along c they cost 0.079 meV per magnetic atom more, so K = −0.58 MJ/m³, to within about 0.13 from the k-points and how they are summed.", "In meV per magnetic atom, the energy along a less that along c is made of −0.042 from spin–orbit coupling in second variation with smearing, −0.036 from removing the smearing and +0.000 from the dipolar fields between the atoms (without a sample's shape). Half the change in each element's spin–orbit energy is Hf +0.004, Fe −0.022, In −0.023. That splits what two elements cause together equally between them, and would add up to the first part if second order were exact. The shares leave out what removing the smearing adds, so they are at best a rough guide to which element causes the anisotropy.", "Orbital moments are means over a site's atoms, projected on orthogonalised (Löwdin) atomic orbitals, in second variation, and positive where parallel to the atom's spin.", "As a magnet it has no easy axis, and so no magnetic hardness.", "The dipolar part is summed over the spin density of the run without spin–orbit coupling. It leaves out each atom's field on itself, taking an atom to be all the points that lie nearest to it.", "In its projected form, r²SCAN sees the spin density only along the direction that is being tested, so a tilt of the spins away from that direction has no exchange field. Symmetry lets the spins cant when they lie along some of these directions. The projected form leaves out the energy of that canting, which can exceed the whole anisotropy, and reverse its sign.", "The finest k-mesh has 6,912 points. The directions' energies are summed on it by tetrahedra, which have no smearing but converge more slowly with the k-mesh. The density, the spin and orbital moments and the elements' shares have a Gaussian smearing of 0.1 eV. The PAW data and the cutoff, of 561 eV, are the defaults of the DFT code."]}, "run_times": {"this_property": ["r²SCAN single point (12 atoms, 256 k-points, spin-polarised): 85 s on 8 vCPUs (Intel Xeon).", "NumPy and SciPy, dipolar sum over the spin density: 14 s on 8 vCPUs (Intel Xeon).", "r²SCAN single point with force-theorem magnetic anisotropy, continued from the converged state, 2 runs (12 atoms, 256 k-points, spin-polarised): 13 min (2,048-point k-mesh for the non-self-consistent bands) and 34 min (6,912-point k-mesh for the non-self-consistent bands) on 8 vCPUs (Intel Xeon).", "Together these used 6.5 vCPU-hours."]}}